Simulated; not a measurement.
{"formula": "Pr2MoO6", "space_group": "I4_1/acd", "property": "band gap", "method": {"name": "HSE06, without phonons or spin–orbit coupling", "program": "our DFT code", "known_error": "In our tests on 25 oxides of early transition metals to which it gave 2 to 4 eV, HSE06 missed the measured gap, mostly an edge of absorption, by 0.4 eV on average, and was usually too wide."}, "notes": ["HSE06's band edges were sought on its k-mesh, at points where the ground state's bands lie at or near their edges, and where its own levels pointed to a narrower gap. So a place that symmetry doesn't fix is usually taken from those bands, and is only rough.", "Real 4f levels can lie within the gap, and absorb light below it.", "Coordinates of k are in the reciprocal axes of the conventional cell.", "The remaining notes are on the crystal's structure and ground state.", "Pr is calculated as trivalent, with its 4f electrons held in the core, so their moment and levels are left out. Its PAW file is pslibrary's, regenerated with an added f projector that was set by agreement with VASP.", "Pr's filled 4f level can really lie above the anions' bands, and narrow the gap greatly. Pr₂O₃'s measured optical gap is 3.9 eV (quoted by Boust et al., arXiv:2110.00400), while in our test HSE06 gave 5.3 with Pr's 4f shell frozen."], "values": {"band_gap_eV": 3.89, "gap_type": "indirect", "valence_top_at": "near k = (0.47, 0, 1)", "conduction_bottom_at": "Γ", "least_direct_gap_eV": 4.02, "least_direct_gap_at": "Γ"}, "structure": {"origin_choice": 2, "cell": {"a": 5.75, "c": 31.882}, "sites": [["Pr", "16d", 0, 0.25, 0.0383], ["Mo", "8a", 0, 0.25, 0.375], ["O", "16e", 0.2441, 0, 0.25], ["O", "32g", 0.1674, 0.0799, 0.8394]], "relaxed_in": "r²SCAN", "starting_structure": "a measured one from the Crystallography Open Database"}, "ground_state": {"method": "r²SCAN", "program": "our DFT code", "energy_above_hull_meV_per_atom": 0, "band_gap_eV": 2.94, "magnetic_order_without_4f_moments": "none"}, "notes_on_the_results": {"notes": ["The remaining notes are on the crystal's structure and ground state.", "The crystal's relaxation began in space group I-4c2 with 36 atoms in the primitive cell, and ended within 0.03 Å of the higher symmetry of space group I4_1/acd."]}, "run_times": {"this_property": ["Our DFT code, HSE06 single point with band energies (36 atoms, 25 k-points, bands at 6 k-points): 9.9 min on 16 vCPUs (AMD EPYC)."]}}